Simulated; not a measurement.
{"formula": "CsLiCrO4", "space_group": "P2_1/c", "property": "electric field gradients and quadrupole couplings", "method": {"name": "r²SCAN", "program": "dft", "known_error": "In our tests on 74 crystals, 83 quadrupole couplings of various elements lay typically 10% from the measured ones, and within 25% four times in five, though small ones can be far off."}, "notes": ["The gradients are for atoms at rest. Vzz is the tensor's principal value of largest size. A coupling is the size of eQVzz/h, for the isotope's tabulated quadrupole moment Q (Stone, IAEA, INDC(NDS)-0833, 2021). A site's number counts its element's sites in the structure's order.", "The remaining notes are on the crystal's structure and ground state.", "In a chromate or an alkali metal's vanadate, the gap in r²SCAN can be too wide, as four were by 15 to 23% in our tests."], "caution": "Some of these results are doubtful; see the notes after them.", "structure": {"cell": {"a": 5.593, "b": 9.068, "c": 11.186, "beta": 120.21}, "sites": [["Cs", "4e", 0.0466, -0.0015, 0.274], ["Li", "4e", 0.3518, 0.1865, 0.0909], ["Cr", "4e", 0.3153, 0.7062, 0.5722], ["O", "4e", 0.0058, 0.7438, 0.949], ["O", "4e", 0.3334, 0.5264, 0.5793], ["O", "4e", 0.3699, 0.7293, 0.221], ["O", "4e", 0.4531, 0.2286, 0.4632]], "relaxed_in": "r²SCAN", "starting_structure": "a calculated one from the Materials Project"}, "values": {"sites": {"Cs": {"Vzz_1e21_V_per_m2": -2.06, "asymmetry": 0.78, "isotope": "133Cs", "quadrupole_coupling_size_MHz": 0.171, "highest_NQR_line_MHz": 0.034}, "Li": {"Vzz_1e21_V_per_m2": 0.025, "asymmetry": 0.33, "Vzz_axis": "at 59° to its shortest bond (to O)", "isotope": "7Li", "quadrupole_coupling_size_MHz": 0.024, "highest_NQR_line_MHz": 0.012}, "Cr": {"Vzz_1e21_V_per_m2": -0.41, "asymmetry": 0.85, "isotope": "53Cr", "quadrupole_coupling_size_MHz": 1.48, "highest_NQR_line_MHz": 0.826}, "O1": {"Vzz_1e21_V_per_m2": 3.52, "asymmetry": 0.13, "isotope": "17O", "quadrupole_coupling_size_MHz": 2.18, "highest_NQR_line_MHz": 0.652}, "O2": {"Vzz_1e21_V_per_m2": 2.87, "asymmetry": 0.1, "isotope": "17O", "quadrupole_coupling_size_MHz": 1.77, "highest_NQR_line_MHz": 0.531}, "O3": {"Vzz_1e21_V_per_m2": 3.3, "asymmetry": 0.11, "isotope": "17O", "quadrupole_coupling_size_MHz": 2.04, "highest_NQR_line_MHz": 0.611}, "O4": {"Vzz_1e21_V_per_m2": 3.35, "asymmetry": 0.21, "isotope": "17O", "quadrupole_coupling_size_MHz": 2.07, "highest_NQR_line_MHz": 0.616}}}, "ground_state": {"method": "r²SCAN", "program": "dft", "energy_above_hull_meV_per_atom": 0, "magnetic_order": "none"}, "notes_on_the_results": {"notes": ["Where the asymmetry is near 1, Vzz's sign and axis say little."]}, "run_times": {"this_property": ["r²SCAN single point with electric field gradients (28 atoms, 90 k-points): 16 s on 16 vCPUs (AMD EPYC)."]}}